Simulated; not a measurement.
{"formula": "PdAuF5", "space_group": "P-1", "property": "band gap", "method": {"name": "HSE06, without phonons or spin–orbit coupling", "program": "dft", "known_error": "In our one test on a magnet of a 4d or 5d metal HSE06's gap was about 2 eV wider than the measured one, and in 44 magnetic insulators of 3d metals it missed by 0.7 eV on average."}, "notes": ["Whether the gap is direct is judged in the zone of the magnetic cell, which is twice as large as the crystal's primitive cell and folds its bands.", "Spin–orbit coupling, which is left out, may change this gap.", "The remaining notes are on the crystal's structure and ground state.", "r²SCAN can choose the wrong magnetic order, or give one to a crystal that really has none."], "values": {"band_gap_eV": 1.89, "gap_type": "indirect", "least_direct_gap_eV": 2.0, "band_gap_with_spin_orbit_eV": null}, "structure": {"cell": {"a": 4.147, "b": 5.016, "c": 5.571, "alpha": 91.38, "beta": 101.3, "gamma": 110.84}, "sites": [["Pd", "1a", 0, 0, 0], ["Au", "1g", 0, 0.5, 0.5], ["F", "1d", 0.5, 0, 0], ["F", "2i", 0.1455, 0.3907, 0.8242], ["F", "2i", 0.2005, 0.249, 0.3603]], "relaxed_in": "r²SCAN", "starting_structure": "a calculated one, made by putting other elements into a structure from the Materials Project or the Crystallography Open Database and relaxing it with the learned potential PET-OMat"}, "ground_state": {"method": "r²SCAN", "program": "dft", "energy_above_hull_meV_per_atom": 27, "band_gap_eV": 0.56, "band_gap_with_spin_orbit_eV": 0.55, "magnetic_order": "antiferromagnetic"}, "notes_on_the_results": {"notes": ["HSE06 with spin–orbit coupling isn't set up here for magnets. The change that the coupling makes in r²SCAN would leave a gap of 1.88 eV, but what it does to this partly filled shell there needn't hold in HSE06."]}, "run_times": {"this_property": ["HSE06 single point with band energies (14 atoms, 36 k-points, bands at 7 k-points, spin-polarised): 39 s on 16 vCPUs (AMD EPYC)."]}}